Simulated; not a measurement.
{"step": "Si• + NH₃ → Si–NH₂ + H", "site": "a dangling bond on Si, backed by three Si", "place": "0.8 Å into the Si from interface 2, Si(001) under SiO₂", "stack": "SiO₂ on Si(001) (model 3)", "series": ["a molecule that passivates one dangling bond and frees an H atom (at H110, a dangling bond on Si, backed by three Si) in a stack of SiO₂ on Si(001) (model 3), by the molecule", "the step X• + NH₃ → X–NH₂ + H (X is the site's own atom), at the dangling bonds in a stack of SiO₂ on Si(001) (model 3)", "X• + NH₃ → X–NH₂ + H (X is the site's own atom), at the dangling bond that H110 leaves in a stack of SiO₂ on Si(001) (model 3), and in stacks of the same bonding, by the channel's share of Ge"], "model": "The clean cell has 208 atoms and is 10.9 × 10.9 Å in the plane. It repeats 18 Å of Si and 12 Å of amorphous SiO₂, with no vacuum. In the plane the Si has r²SCAN's lattice constant (a = 5.444 Å). The film is one small, fully bonded network of about 2.2 g/cm³, which stands in for the glass. The channel's atoms with one, two and three bonds to O number 2, 5 and 2 at interface 1, and 2, 5 and 0 at interface 2. The cell is one of 48 networks that were annealed by switching bonds under a model of springs, with six H atoms on chosen sorts of site. The learned potential PET-MAD relaxed the lowest, and r²SCAN chose among eight for a low energy, a clean gap, a small field in the channel and a usual density. The cell was aged until 47 anneals and pushes with PET-MAD proposed nothing that r²SCAN put 0.01 eV lower. r²SCAN then relaxed its atoms and its period. A real interface has many local structures, and this is only one. The disorder of so small a cell leaves a built-in field of about 0.5 V/nm in the film, in HSE06, which shifts its levels with depth.", "method": "Plane-wave PAW DFT in our DFT code, with waves that fade out about a cutoff of 510 eV and end at 561, the one k-point (¼, ¼, ¼) and 0.01 eV of Gaussian smearing. A model of springs sketched routes for this step, with its possible partners and the sides from which they meet. PET-MAD and another learned potential followed those, and proposed 7 routes. The meta-GGA r²SCAN took a single point at each one's top, and relaxed the ends of each, with all atoms free in a fixed lattice. It ran a climbing-image nudged elastic band of five inner images on 2 of them, and the one with about the lowest top is given, with a preference for the named bonds and for low ends. The screened hybrid HSE06 then relaxed that route's ends and band again. The values in the double range-separated hybrid HISS and the long-range corrected hybrid LC-ωPBE are single points on HSE06's structures. The values in r²SCAN+rVV10 and the GGA RPBE are single points on r²SCAN's structures. The periodic images of each stage's fitted dipole are removed by this study's own model of layered dielectrics. Every functional's start, top and end were solved with a search for lower electronic states. This is one step at one site of one model, and another mechanism can be lower. The energies have no vibrations, tunnelling or temperature.", "known_errors": "Against 10 measured activation energies of H₂'s reaction with dangling bonds and of the H's loss, with zero-point terms, HSE06 was 0.35 eV off on average (16% of their size). That missed our marks, but beat predicting no change between like cases. The others' mean misses were: HISS 0.36 eV (17%), r²SCAN 0.39 eV (18%). At the Si and Ge of a channel, its barriers counted from H₂ in the gas were on average 0.33 eV too low (21%), and its energies to free an H atom 0.48 eV too high (18%). Some of the measured barriers count from H₂ dissolved in the oxide, which could move that first error by 0.1 eV (6%) either way. Those are all in Si, SiGe, SiC or SiO₂, and no other material's, passivant's or step's energy was checked. In 162 cases drawn at random, a wider search from another seed found a top over 0.1 eV lower in r²SCAN for 11, by up to 1.05 eV (65% of its barrier). In 124 cases, VASP's r²SCAN barrier on the same structures differed by 0.01 eV on average (0.9%). A site alone was relaxed once from the clean stack's structure, with no search for lower forms. ", "notes": ["In HSE06 and r²SCAN the step between the relaxed ends differs from its name, as Si7–N209 is bonded at both ends.", "In HSE06 and r²SCAN the H that is given off ends bonded to Si7 and Si15, and not as a free atom.", "In r²SCAN another route's end, with the products placed otherwise, lies 0.18 eV under this one's, so the barrier from there is that much higher.", "In HSE06, HISS, LC-ωPBE, r²SCAN, r²SCAN+rVV10 and RPBE the start has an electron in the stack's own bands, or on atoms further from the site. Its energy then may depend on this thin cell, so no barrier or reaction energy uses it."], "conventions": "The reaction energy is the end's less the start's. Each is this route's own local minimum, with the reactants or the products side by side, and their lowest form can lie well under it. Atoms keep their numbers in the clean stack, but for added ones and the site's own H, which follow those, and z runs across the layers. Each near atom is given in one periodic image, so a bond may cross the cell's edge. An IAO charge is an atom's charge in our DFT code's intrinsic atomic orbitals.", "bonds_in_HSE06": {"broken": ["Si7–Si15", "N209–H212"], "formed": ["Si7–H212", "Si15–H212"]}, "reverse_barrier_eV": {"HSE06": 0.72, "HISS": 0.87, "LC-ωPBE": 0.78, "r²SCAN": 0.75, "r²SCAN+rVV10": 0.74, "RPBE": 0.59}, "eV over the neutral dangling bond alone and NH₃ in the gas": {"top": {"HSE06": 1.42, "HISS": 1.54, "LC-ωPBE": 1.65, "r²SCAN": 1.17, "r²SCAN+rVV10": 0.93, "RPBE": 1.81}, "end": {"HSE06": 0.7, "HISS": 0.66, "LC-ωPBE": 0.87, "r²SCAN": 0.41, "r²SCAN+rVV10": 0.19, "RPBE": 1.21}}, "paths": {"HSE06": {"distance_along_it_angstrom": [0.0, 1.05, 1.97, 2.89, 3.65, 4.54, 5.47], "uncorrected_energy_eV": [0.0, 0.17, 1.78, 1.3, 1.17, 1.12, 1.06], "lengths_angstrom": {"Si7–Si15": [2.34, 2.37, 2.48, 2.84, 3.03, 3.12, 3.1], "Si7–N209": [1.9, 1.89, 1.78, 1.7, 1.69, 1.68, 1.69], "Si7–H212": [2.48, 2.35, 2.0, 2.02, 1.8, 1.68, 1.7], "Si15–H212": [3.23, 2.74, 1.75, 1.5, 1.54, 1.58, 1.57], "N209–H212": [1.02, 1.02, 1.54, 2.28, 2.48, 2.54, 2.44]}}, "r²SCAN": {"distance_along_it_angstrom": [0.0, 1.09, 1.93, 2.97, 3.82, 4.73, 5.74], "uncorrected_energy_eV": [0.0, 0.21, 1.66, 1.19, 1.09, 0.97, 0.9], "lengths_angstrom": {"Si7–Si15": [2.34, 2.37, 2.46, 2.56, 2.95, 3.13, 3.12], "Si7–N209": [1.91, 1.9, 1.78, 1.71, 1.7, 1.69, 1.69], "Si7–H212": [2.49, 2.33, 2.03, 2.18, 1.94, 1.67, 1.67], "Si15–H212": [3.24, 2.67, 1.77, 1.53, 1.52, 1.59, 1.59], "N209–H212": [1.02, 1.02, 1.55, 2.44, 2.48, 2.55, 2.45]}}}, "hydrogen's_vibrations_in_r²SCAN": {"moving_atoms_with_all_others_held": ["H212"], "harmonic_modes_per_cm": {"start": [1044, 1191, 3346], "top": ["1049i", 756, 882], "end": [476, 851, 1667]}, "zero_point_energy_to_add_eV": {"barrier": {"H": -0.244, "D": -0.173}, "reverse_barrier": {"H": -0.084, "D": -0.059}, "reaction_energy": {"H": -0.16, "D": -0.113}}}, "rates": {"about": "Estimates as (kT/h) exp(−barrier/kT), with any zero-point term above, and with no entropy or tunnelling. They are for atoms that already lie as at that end, so the supply of a reactant isn't in them. A barrier under 0.15 eV has none, nor has a path with no top between its ends, or an end that is held or that lies over a dip. The isotope ratio is from the harmonic partition functions of the modes above. An error of 0.1 eV is a factor of 18 at 125 °C, and of 6 at 400 °C.", "reverse at 125 °C": {"log10_per_second": {"HSE06": 4.9, "HISS": 3.0, "LC-ωPBE": 4.1, "r²SCAN": 4.5, "r²SCAN+rVV10": 4.6, "RPBE": 6.5}, "spread_in_decades": 3.5, "rate_over_that_with_D_for_every_moving_H": 2.2}, "reverse at 400 °C": {"log10_per_second": {"HSE06": 8.4, "HISS": 7.3, "LC-ωPBE": 7.9, "r²SCAN": 8.2, "r²SCAN+rVV10": 8.2, "RPBE": 9.4}, "spread_in_decades": 2.1, "rate_over_that_with_D_for_every_moving_H": 1.7}}, "electrons_in_HSE06": {"gap of Si, eV": 1.13, "start": {"iao_charges": {"N209": -0.69, "H210": 0.35, "H211": 0.33, "H212": 0.34, "Si7": 0.27}, "hirshfeld_spins": {"Si7": 0.08, "Si8": 0.05, "Si15": 0.04, "Si16": 0.04}}, "top": {"iao_charges": {"N209": -0.85, "H210": 0.32, "H211": 0.3, "H212": 0.13, "Si7": 0.36}, "hirshfeld_spins": {"Si7": 0.2, "H212": 0.09, "Si4": 0.07, "Si15": 0.07}, "localised orbitals over the valence edge of Si": [{"eV": 0.66, "spin": "up", "filling": 1.0, "largest_shares": {"Si7": 0.18, "H212": 0.1, "Si4": 0.07, "Si15": 0.06}}]}, "end": {"iao_charges": {"N209": -0.91, "H210": 0.33, "H211": 0.3, "H212": -0.11, "Si7": 0.52}, "hirshfeld_spins": {"Si7": 0.21, "Si15": 0.13, "Si8": 0.05, "Si16": 0.05}, "localised orbitals over the valence edge of Si": [{"eV": 0.88, "spin": "up", "filling": 1.0, "largest_shares": {"Si7": 0.17, "Si15": 0.1, "H212": 0.08, "Si8": 0.05}}]}}, "ends_in_HSE06": {"start": [{"atom": "N209", "bonds_angstrom": {"H212": 1.017, "H211": 1.019, "H210": 1.025, "Si7": 1.903}, "bond_angles_degrees": [107.2, 107.6, 107.7, 108.1, 113.0, 113.0]}, {"atom": "H210", "bonds_angstrom": {"N209": 1.025}}, {"atom": "H211", "bonds_angstrom": {"N209": 1.019}}, {"atom": "H212", "bonds_angstrom": {"N209": 1.017}}, {"atom": "Si7", "bonds_angstrom": {"N209": 1.903, "Si15": 2.344, "Si16": 2.358, "Si8": 2.376}, "bond_angles_degrees": [91.9, 105.9, 111.8, 113.1, 114.0, 118.5]}], "end": [{"atom": "N209", "bonds_angstrom": {"H211": 1.004, "H210": 1.006, "Si7": 1.69}, "bond_angles_degrees": [112.9, 119.1, 126.4]}, {"atom": "H210", "bonds_angstrom": {"N209": 1.006}}, {"atom": "H211", "bonds_angstrom": {"N209": 1.004}}, {"atom": "H212", "bonds_angstrom": {"Si15": 1.57, "Si7": 1.695}, "bond_angles_degrees": [143.0]}, {"atom": "Si7", "bonds_angstrom": {"N209": 1.69, "H212": 1.695, "Si8": 2.331, "Si16": 2.335}, "bond_angles_degrees": [87.0, 92.3, 100.9, 116.7, 121.2, 136.1]}]}, "near_atoms_in_HSE06_angstrom": {"start": {"H212": [0.43, 0.06, -1.38], "N209": [1.39, -0.16, -1.13], "Si15": [-0.31, 0.51, 1.73], "Si7": [1.69, -0.23, 0.75], "H210": [1.99, 0.58, -1.52], "H211": [1.64, -1.03, -1.61], "Si4": [-1.95, 1.56, 0.38], "O175": [-0.61, -2.58, -0.64], "O161": [-1.25, 2.2, -0.97], "O205": [-3.04, 0.43, -0.14], "O167": [-1.01, -1.13, -2.79], "Si128": [-0.41, -2.54, -2.24], "Si20": [-1.64, -0.98, 3.01], "Si120": [-0.25, 3.18, -1.78], "O170": [0.52, 2.24, -2.87], "Si23": [0.98, 1.86, 3.17], "Si8": [3.38, 1.44, 0.62], "Si16": [2.5, -2.24, 1.68], "O186": [1.19, -2.57, -2.52], "O185": [3.52, 1.82, -1.02], "Si130": [-1.88, -0.29, -3.89], "Si140": [0.46, 1.63, -4.39], "O159": [1.52, 0.42, -4.63], "O146": [3.74, -1.92, -2.57], "Si116": [2.58, -2.78, -3.34], "Si24": [3.86, -0.95, 3.11], "O194": [2.35, -2.11, -4.8]}, "top, those over 0.1 Å from the start": {"H212": [0.0, 0.0, 0.0], "N209": [1.2, -0.21, -0.95], "Si7": [1.85, -0.28, 0.7], "H210": [1.41, 0.65, -1.45], "H211": [1.4, -0.99, -1.56], "O185": [3.61, 1.88, -1.03]}, "end, those over 0.1 Å from the start": {"H212": [0.54, -0.38, 1.24], "N209": [1.23, -0.08, -1.08], "Si15": [-0.54, 0.57, 1.87], "Si7": [2.0, -0.39, 0.39], "H210": [1.71, 0.47, -1.77], "H211": [0.26, -0.2, -1.28], "Si20": [-1.76, -1.01, 3.08], "Si8": [3.48, 1.41, 0.51], "Si16": [2.57, -2.29, 1.63], "O185": [3.66, 1.9, -1.07]}}, "other_routes_in_r²SCAN": ["Its top lies 0.13 eV over the given one's, and in it Si7–N209 doesn't change as named."], "run_times": ["r²SCAN relaxation in our DFT code (208 atoms): 37 s on 16 vCPUs (AMD EPYC).", "r²SCAN single point with a search for lower states in our DFT code, 2 runs (207 to 208 atoms): 67 to 87 s each on 16 vCPUs (AMD EPYC).", "sketches of the reaction's routes from a model of springs: 4 s on 2 vCPUs (AMD EPYC).", "searches for saddles and their ends with a learned potential, and not DFT (211 atoms): 37 s on one shared H100.", "r²SCAN single point in our DFT code, 7 runs (211 atoms): 41 to 175 s each on 16 vCPUs (AMD EPYC, Intel Xeon, Intel Xeon Platinum 8488C).", "r²SCAN relaxation of a reaction's end in our DFT code, 15 runs (207 to 211 atoms): 88 to 1,497 s each on 16 vCPUs (AMD EPYC, Intel Xeon, Intel Xeon 6975P-C).", "search of the reaction's routes with the learned potential PET-MAD (211 atoms): 917 s on 16 vCPUs (AMD EPYC).", "r²SCAN elastic band in our DFT code, 2 runs (211 atoms): 78 to 100 s each on one H100.", "r²SCAN single point with a search for lower states in our DFT code, 3 runs (211 atoms): 11 to 13 s each on one H100.", "HSE06 relaxation in our DFT code (208 atoms): 17 s on one H200.", "HSE06 single point with a search for lower states in our DFT code (208 atoms): 27 s on one H200.", "HSE06 relaxation of a reaction's end in our DFT code, 3 runs (207 to 211 atoms): 18 to 24 s each on one H100.", "HSE06 elastic band in our DFT code (211 atoms): 197 s on one H100.", "HSE06 single point with a search for lower states in our DFT code, 4 runs (207 to 211 atoms): 27 to 38 s each on one H100.", "HISS single point with a search for lower states in our DFT code, 3 runs (211 atoms): 41 to 46 s each on one H100.", "HISS single point with a search for lower states in our DFT code, 2 runs (207 to 208 atoms): 48 to 50 s each on one H200.", "RPBE single point with a search for lower states in our DFT code, 3 runs (211 atoms): 10 to 11 s each on one H100.", "RPBE single point with a search for lower states in our DFT code, 2 runs (207 to 208 atoms): 53 to 69 s each on 16 vCPUs (AMD EPYC).", "r²SCAN+rVV10 single point with a search for lower states in our DFT code, 3 runs (211 atoms): 12 to 13 s each on one H100.", "r²SCAN+rVV10 single point with a search for lower states in our DFT code, 2 runs (207 to 208 atoms): 80 to 96 s each on 16 vCPUs (AMD EPYC).", "LC-ωPBE single point with a search for lower states in our DFT code, 3 runs (211 atoms): 78 to 82 s each on one H100.", "LC-ωPBE single point with a search for lower states in our DFT code, 2 runs (207 to 208 atoms): 59 to 60 s each on one H200.", "r²SCAN displacements of hydrogen in our DFT code, 3 runs (211 atoms): 322 to 360 s each on 16 vCPUs (AMD EPYC 9755, Intel Xeon 6975P-C)."]}